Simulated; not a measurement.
{"formula": "HfPd4Al5", "space_group": "P4/mmm", "property": "optical response and colour of a metal", "method": {"name": "r²SCAN", "program": "dft", "known_error": "In our tests on 21 metals, its reflectance near 633 nm missed the measured one by 4 percentage points in the median, but by 19 to 28 in copper, TiN and AuAl₂, and in an earlier test by 38 in VN."}, "notes": ["The spectrum is that of independent particles, without local fields or spin–orbit coupling. The free electrons' damping isn't calculated, but taken as 0.1 eV. The transitions between bands are smeared by 0.1 eV, and their lifetimes, which would smooth peaks and dips, are left out.", "A reflectance is a flat surface's at normal incidence, and the colour is that of its mirror reflection in daylight. They and ε are means over polarisations. The film is free-standing and has that mean ε, and the sunlight is AM1.5G. The sphere is far smaller than the wavelength, and a value for a range is a mean over photon energy. The dip is the lowest clear local minimum from 390 to 750 nm, and its place is only rough.", "The lowest plasmon is taken as the first energy at which ε₁ rises through zero with an ε₂ under 2, or under 5 if that zero is sharp. The strongest peak of energy loss can lie far higher. Over 8 eV ε₁ often grazes zero, so the plasmon can be many eV wide, and another zero could have counted. Its energy hasn't been tested against measurement."], "structure": {"cell": {"a": 3.038, "c": 16.316}, "sites": [["Hf", "1a", 0, 0, 0], ["Pd", "2g", 0, 0, 0.2174], ["Pd", "2g", 0, 0, 0.4055], ["Al", "1d", 0.5, 0.5, 0.5], ["Al", "2h", 0.5, 0.5, 0.1237], ["Al", "2h", 0.5, 0.5, 0.3116]], "relaxed_in": "r²SCAN", "starting_structure": "a calculated one from the Alexandria database"}, "values": {"unscreened_plasma_energy_of_free_electrons_eV": 5.54, "least_unscreened_plasma_energy_over_polarisations_eV": 4.96, "polarisation_of_plasmon_and_onset": "across c", "lowest_plasmon_eV": 17.99, "interband_onset_eV": null, "reflectance_percent": {"450 nm": 41, "550 nm": 50, "633 nm": 60, "650 nm": 61}, "permittivity_at_633_nm": {"ε1": -5.8, "ε2": 12}, "dip_in_reflectance": {"wavelength_nm": 420, "reflectance_percent": 35}, "interband_ε2": {"0.5 eV": 98, "0.75 eV": 50, "1 eV": 30, "1.25 eV": 16, "1.5 eV": 14, "2 eV": 11, "3 eV": 8.3, "5 eV": 7.3}, "plasmonic_quality_−ε1/ε2_at_633_nm": 0.49, "colour_CIELAB": {"L*": 77, "a*": 3, "b*": 11, "C*": 11}, "sunlight_absorbed_by_an_opaque_piece_percent": 35, "daylight_through_a_10_nm_film_percent": 38, "width_of_hyperbolic_range_eV": 0.0, "absorption_of_a_small_sphere_in_water_um2_per_um3": {"400 to 700 nm": 25, "700 to 1350 nm": 5.1}, "mean_interband_ε2_from_800_to_2500_nm": 36}, "ground_state": {"method": "r²SCAN", "program": "dft", "energy_above_hull_meV_per_atom": 46, "magnetic_order": "none"}, "notes_on_the_results": {"notes": ["The free electrons' plasma energy is 5.54 eV (5.8 across c and 5.0 along c). The plasmon is given for light polarised across c, where the crystal conducts best. That polarisation's ε₁ first rises through zero at 2.86 eV, but with an ε₂ of 8.2 that is too damped to count as a plasmon. The lowest zero that is sharp, or has little loss, is the plasmon at 17.99 eV.", "Up to 8 eV, the mean ε₂ of the transitions between bands has a local peak of 11 at 4.0 eV. For light polarised across c, the ε₂ of the transitions between bands is already over 1 at 0.3 eV, the lowest energy that is looked at, so no onset is given. A clear window, in which it stays under 1 just above the plasmon, is looked for only where the plasmon lies under 5 eV.", "At 633 nm, by axis, ε is −4.8 + 14i across c and −7.9 + 6.9i along c. Depending on the polarisation, it reflects 56% across c and 67% along c, a contrast of 11 points.", "Between 0.5 and 5 eV, a small sphere of it in water absorbs with its most prominent peak at 2.76 eV, where its cross-section for each volume is 34 μm² per μm³ and ε is −0.26 + 6.7i for the polarisation that absorbs most. By 5 eV that cross-section has risen further, to 67. The sphere's plasmon needs ε₁ near −3.5 and a small ε₂.", "From 5.72 eV to 6.51 eV, ε₁ is negative for one polarisation and positive for another, and that is the widest of several such stretches. But to count as hyperbolic it has to be larger in size than ε₂ in both, and no such range is 0.05 eV wide. Within that stretch it comes nearest at 6.20 eV, where ε is −0.59 + 5.5i across c and 0.61 + 5.6i along c."]}, "run_times": {"this_property": ["r²SCAN single point with independent-particle optics (10 atoms, 392 k-points, 131 bands, k·p interpolation between the k-points): 1.8 min on 4 vCPUs (AMD EPYC)."]}}